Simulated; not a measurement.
{"property": "core-level binding energies and their shifts (XPS)", "surface": "Ru(0001), with a full layer of H in fcc hollows", "species": "NH2 (amino radical), adsorbed whole. Its N is bonded to 2 Ru of the surface. Within the slab 3 Ru–H bonds opened and 1 Ru–H bond formed.", "structure_from": "r²SCAN+rVV10 in our DFT code relaxed it, after a search with a learned potential. It's the lowest structure found in which the adsorbate stays whole, but the search also met a lower product of a reaction. In that functional it lies at -2.07 eV from the clean slab and the free adsorbate.", "series": ["Core levels after adsorption of NHx on Ru(0001), with a full layer of H in fcc hollows, changing the number of H", "Core levels after adsorption of the radicals CH3, NH2, OH and F on Ru(0001), with a full layer of H in fcc hollows, changing the element", "Core levels after adsorption of NH2 on Ru(0001), changing how the surface is ended"], "slab": "The slab was cut from the bulk crystal, with 4 atomic layers. The lowest 2 are held at the bulk's places. Here its cell has 64 Ru, 18 H and N in all, on 1.01 nm², which makes 0.99 of the added species per nm².", "definition": "A binding energy is the energy that takes one electron out of that atom's core shell, with the other electrons relaxed and the nuclei held, as in the main line of an X-ray photoelectron spectrum (XPS). It counts from the Fermi level. For a shift from a gas, the clean face's work function is added. A shift is this line less the other, so that a positive one is a higher binding energy. Its initial-state part is the change in the depth of the shell's Kohn–Sham level without a hole, and its final-state part is the rest, which is negative where the hole is better screened. Satellites, multiplets and vibrations are left out.", "method": "Plane-wave PAW DFT in VASP 6.6.1, in r²SCAN, RPBE and PBEsol, all on that one structure, with a cutoff of 450 eV, real-space projectors, Gaussian smearing of 0.15 eV, a shifted 3×3 mesh, and the Coulomb kernel cut off across the vacuum. The PAW files are Ru, H and N_GW. Each energy is the difference of two self-consistent total energies, with and without the hole (ΔSCF). The hole is spherical and has no spin, and the rest of the core is frozen. The runs have no spin. The electron goes to the Fermi level. Our own classical correction, for a charge and its mirror image with the calculated dipole, takes out the repulsion of the hole's periodic images. Charges are Bader's, from critic2, and count the hole's own. They're only a rough guide to a shift, since a hole makes its atom's basin swell, and the border between two atoms of one element moves easily. So a species' gain of Bader electrons overstates what the hole draws from the slab, most of all where its atom is bonded to the surface. A bond here is a distance within about 0.4 Å of the sum of two covalent radii.", "scale": "The calculation gives only differences, so each functional is made to match one measured line of each element, which no shift depends on: N 1s at 405.52 eV in NH3 gas (as given by Jana and Herbert, 2023); Ru 3d5/2 at 280 eV from the Fermi level in ruthenium (as given by the X-Ray Data Booklet).", "known_errors": "Our lab check was on faces of metals, clean and with atoms or small molecules. r²SCAN missed 19 measured shifts of the substrate's own top atoms by 0.07 eV on average, or 20% of their mean size (RPBE by 0.06 eV and PBEsol by 0.06 eV), and by 0.1 at most, and had the right sign in 15 of the 15 of 0.2 eV or more. It missed 34 binding energies by 0.20 eV on average, or 0.05% (RPBE by 0.26 eV and PBEsol by 0.27 eV), and by 0.7 at most. In a change of those from one species or surface to another it missed by 0.29 eV, or 23% of the changes' mean size. That met our own marks. On the molecules by which we chose the PAW files, r²SCAN's shifts differed on average from those of all-electron PySCF, whose whole core relaxes, by 0.04 eV for N (1%; 8 molecules; 0.02 eV in the final-state part alone) and 0.34 eV for Ru (5%; 3 molecules; 0.07 eV in the final-state part alone). In tests on Al, Cu or Ru, a line moved by 0.02 eV on average and 0.07 at most with the holes twice as far apart, at the same coverage (6 holes, in PBEsol); by 0.01 eV on average and 0.02 at most with a finer k-mesh (6 holes, in PBEsol); by 0.04 eV on average and 0.14 at most with a cutoff of 600 eV and exact projectors (6 holes, in r²SCAN). At the top of a tall species the holes' distance moved one by 0.11 eV. No thicker slab of a metal was tested. No shift of a surface species from a free molecule was checked against measurements, and such a one also has the error of the face's vacuum level. The lines are for this coverage, and include the field of the species in the other cells. In three PBEsol tests outside metals, a quarter of the coverage moved a line by 0.14 to 0.37 eV, or 14 to 27% of the species' change to the vacuum level. A line also depends on its structure: bonds 0.02 Å shorter moved one molecule's Hf 4f by 0.22 eV.", "substrate": {"about": "Its own lines are of a hole in a supercell of 96 atoms of the bulk crystal, at the slab's calculated lattice. The scales' crystals have lattices of their own, so even a pure metal's line can differ a little from the one that sets its scale.", "binding_energy_eV": {"Ru 3d5/2": {"r²SCAN": 279.99, "RPBE": 280.0, "PBEsol": 279.99}}, "clean_face's_work_function_eV": {"r²SCAN": 5.0, "RPBE": 4.84, "PBEsol": 5.03}, "work_function_with_the_species_in_r²SCAN_eV": 4.48}, "lines": [{"line": "N 1s", "atom": "N1", "which_is": "N in NH2, bonded to 2 H, and to 2 Ru of the surface", "atoms_like_it_with_itself": 1, "bond_lengths_ang": {"H": [1.01, 1.02], "surface Ru": [2.09, 2.09]}, "height_over_the_clean_face's_outermost_heavy_atom_ang": 1.7, "binding_energy_eV": {"r²SCAN": 398.11, "RPBE": 398.18, "PBEsol": 398.29}, "shifts": [{"from": "free NH3's N bonded to 3 H", "eV": {"r²SCAN": -2.4, "RPBE": -2.5, "PBEsol": -2.2}, "initial-state_part_in_r²SCAN_eV": 2.32, "final-state_part_in_r²SCAN_eV": -4.72}], "in_r²SCAN": {"bader_charge_without_and_with_the_hole_e": [-1.14, -1.2], "species'_gain_of_bader_electrons_with_the_hole": 0.64, "correction_for_the_hole's_images_already_included_eV": -0.01}}, {"line": "Ru 3d5/2", "atom": "Ru2", "which_is": "surface Ru bonded to 2 H and 9 Ru, and to N of the species", "atoms_like_it_with_itself": 2, "bond_lengths_ang": {"H": [1.84, 1.87], "Ru": "2.56 to 2.80", "species N": [2.09]}, "height_over_the_clean_face's_outermost_heavy_atom_ang": 0.1, "binding_energy_eV": {"r²SCAN": 280.0, "RPBE": 280.0, "PBEsol": 279.98}, "shifts": [{"from": "the substrate's own line", "eV": {"r²SCAN": 0.0, "RPBE": 0.01, "PBEsol": -0.01}, "initial-state_part_in_r²SCAN_eV": 0.0, "final-state_part_in_r²SCAN_eV": 0.0}], "in_r²SCAN": {"bader_charge_without_and_with_the_hole_e": [0.29, -0.03], "correction_for_the_hole's_images_already_included_eV": 0.0}}, {"line": "Ru 3d5/2", "atom": "Ru3", "which_is": "surface Ru bonded to 2 H and 9 Ru", "atoms_like_it_with_itself": 1, "bond_lengths_ang": {"H": [1.88, 1.89], "Ru": "2.52 to 2.73"}, "height_over_the_clean_face's_outermost_heavy_atom_ang": -0.1, "binding_energy_eV": {"r²SCAN": 279.66, "RPBE": 279.68, "PBEsol": 279.67}, "shifts": [{"from": "the substrate's own line", "eV": {"r²SCAN": -0.34, "RPBE": -0.32, "PBEsol": -0.32}, "initial-state_part_in_r²SCAN_eV": -0.27, "final-state_part_in_r²SCAN_eV": -0.07}], "in_r²SCAN": {"bader_charge_without_and_with_the_hole_e": [0.15, -0.17], "correction_for_the_hole's_images_already_included_eV": 0.0}}, {"line": "Ru 3d5/2", "atom": "Ru4", "which_is": "surface Ru bonded to 4 H and 9 Ru", "atoms_like_it_with_itself": 1, "bond_lengths_ang": {"H": [1.6, 1.8, 1.8, 1.81], "Ru": "2.72 to 2.73"}, "height_over_the_clean_face's_outermost_heavy_atom_ang": 0.1, "binding_energy_eV": {"r²SCAN": 279.97, "RPBE": 279.98, "PBEsol": 279.91}, "shifts": [{"from": "the substrate's own line", "eV": {"r²SCAN": -0.03, "RPBE": -0.02, "PBEsol": -0.08}, "initial-state_part_in_r²SCAN_eV": -0.13, "final-state_part_in_r²SCAN_eV": 0.1}], "in_r²SCAN": {"bader_charge_without_and_with_the_hole_e": [0.18, -0.17], "correction_for_the_hole's_images_already_included_eV": 0.0}}], "agreement_of_the_functionals": {"shifts_whose_sign_they_agree_on": 2, "shifts_whose_sign_they_disagree_on": 0, "other_shifts_within_0.1_eV_of_zero_in_one_or_more": 2, "their_mean_span": "0.10 eV, or 15% of the shifts' mean size"}, "clean_face's_top_atoms'_binding_energies_in_r²SCAN_eV": ["Ru bonded to 3 H and 9 Ru, 0.0 Å deep: 279.77", "Ru bonded to 12 Ru, 2.1 Å deep: 280.10"], "structure": {"about": "In Å, with z along the outward normal. The atoms with lines are numbered, and the rest of the species and the slab's nearest atoms follow.", "cell_ang": [[10.788, 0.0, 0.0], [-5.394, 9.343, 0.0], [0.0, 0.0, 19.0]], "atoms": ["N1 0.00 0.00 0.00", "Ru2 1.26 0.33 -1.64", "Ru3 -0.04 -2.04 -1.77", "Ru4 2.68 -2.00 -1.57", "H 0.01 -0.89 0.50", "H 0.00 0.75 0.69", "H 2.68 -1.97 0.03", "H 1.33 -2.80 -0.70", "H 4.03 -2.79 -0.68", "H 2.67 -0.41 -0.70", "H 1.34 1.95 -0.71", "H -1.38 -2.78 -0.67", "Ru -1.30 0.30 -1.62", "H -1.39 1.93 -0.71", "Ru -0.01 -3.55 -3.80", "Ru -1.37 -1.21 -3.81", "Ru 1.34 -1.21 -3.81", "Ru -0.02 1.11 -3.80", "Ru -2.71 -2.00 -1.70", "Ru -1.37 -4.36 -1.70", "Ru 2.69 1.11 -3.80", "Ru 1.33 -4.37 -1.71", "Ru 4.03 -1.22 -3.80", "Ru -0.01 2.72 -1.71", "Ru 4.04 -4.35 -1.71", "Ru 5.40 -2.01 -1.71", "Ru 2.68 -3.56 -3.81", "Ru 4.06 0.35 -1.70", "Ru 2.69 2.67 -1.71", "H -2.70 -0.43 -0.67"]}, "run_times": ["the ground state of a slab in VASP, in PBEsol and then RPBE and then r²SCAN (83 atoms): 1,330 s on 16 vCPUs (AMD EPYC).", "a core hole of a slab in VASP, in PBEsol and then RPBE and then r²SCAN, 4 runs (83 atoms): 1,026 to 1,445 s each on 16 vCPUs (AMD EPYC, Intel Xeon)."]}